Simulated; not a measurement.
{"formula": "MnCo", "space_group": "Pm-3m", "property": "orbital make-up of the electronic states", "method": {"name": "r²SCAN, with Löwdin's projections of the states", "program": "our DFT code", "known_error": "In our tests on 61 crystals, our DFT code and VASP agreed within 0.05 eV on a centre and 1 point on a share nine times in ten, but another choice of orbitals often changes a share by 10 to 60% of itself, and typically moves a centre by 0.1 eV, or by 0.3 for an early metal's d and 0.7 for a metal's p."}, "notes": ["Our DFT code projects the states on free atoms' orbitals, made orthogonal by Löwdin's method, and our own script averages over energy, so counts and shares are approximate.", "A shell's centre is the mean energy of the middle 80% of its filled states, over all its element's atoms, and its marks are the means around their 10% and 90% points. Its count includes its share of the bonds, so a formally empty shell has one too.", "Energies are from the Fermi level, and states are counted down to −12 eV. A shell may have gaps between its marks, so its centre is a mean and needn't be a level. Weight in a distant band can pull a mark far out, and the centre too.", "Densities of states are of both spins, and are converged to about 5%, except beside narrow peaks and in dips. Those at the Fermi level are averaged over about 0.1 eV, so beside a steep edge they take in its tail.", "The rest of the states lies in shells that aren't named, such as most elements' outer s, or in no orbital, as between the atoms. Most metals' empty p shells aren't projected on, so their neighbours' counts and shares take in part of that weight.", "The remaining notes are on the crystal's structure and ground state.", "r²SCAN puts the magnetic metals Cr, Fe and Co too low in energy beside many of their compounds, so one that has been made can seem unstable, most of all where that element is among its competing phases.", "r²SCAN can give a metal moments that are too large, or that the real one lacks, and can choose the wrong order.", "r²SCAN's large moments on Mn made several metals' volumes over 5% too large in our tests."], "structure": {"cell": {"a": 2.841}, "sites": [["Mn", "1a", 0, 0, 0], ["Co", "1b", 0.5, 0.5, 0.5]], "relaxed_in": "r²SCAN", "starting_structure": "a calculated one from the Materials Project"}, "values": {"filled_shells": {"Mn 3d": {"electrons_per_atom": 5.8, "centre_eV": -2.14, "lower_mark_eV": -4.2, "upper_mark_eV": -0.7}, "Co 3d": {"electrons_per_atom": 7.9, "centre_eV": -1.86, "lower_mark_eV": -3.8, "upper_mark_eV": -0.7}}, "states_at_the_fermi_level_per_eV_per_atom": 0.74, "mean_states_per_eV_per_atom_in_ranges_from_the_fermi_level": {"−1.5 to 0 eV": 2.14, "−0.3 to 0 eV": 0.77, "0 to 0.3 eV": 0.73, "0 to 1.5 eV": 0.32}, "shares_at_the_fermi_level_percent": {"Co 3d": 45, "Mn 3d": 42, "the rest": 12}, "states_at_the_fermi_level_per_eV_per_atom_of_its_element": {"Mn 3d": 0.63, "Co 3d": 0.67}}, "ground_state": {"method": "r²SCAN", "program": "our DFT code", "energy_above_hull_meV_per_atom": 71, "magnetic_order": "ferromagnetic"}, "notes_on_the_results": {"notes": ["Within 1.5 eV of the Fermi level the density of states, per eV and atom and averaged over about 0.1 eV, is highest (3.73) at −0.95 eV. It stays above half of that from −1.58 to −0.73 eV. Within 1.5 eV of the Fermi level it is lowest (0.15) at +0.60 eV."]}, "run_times": {"this_property": ["Our DFT code, r²SCAN single point with density of states (2 atoms, 12×12×12 k-mesh, 23×23×23 k-mesh for the density of states, spin-polarised): 19 s on 4 vCPUs (Intel Xeon)."]}}